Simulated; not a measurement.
{"formula": "Nb2FeRu5B2", "space_group": "P4/mbm", "property": "magnetic ground state among collinear orders", "method": {"name": "r²SCAN", "program": "dft", "known_error": "On metals of V to Ni other than oxides and halides in our tests, it told rightly whether a magnet has a net moment or is an antiferromagnet in 82 of 96, made strong magnets' net moments 14% too large on average, and gave moments to 13 of 22 that have no magnetic order. Its competing phases and elements may have used any of our builds. Put on one zero, their energies agreed within 0.13 meV per atom in nine of ten, but about one magnetic run in fifty ended in another state."}, "notes": ["The moments are spins alone, and a site's is that within a sphere whose radius is about 0.4 of its atom's shortest bond.", "A label such as Ru2 counts that element's sites, in the structure's order.", "Plain r²SCAN's moments in the antiferromagnetic metals that we tested were about right where the measured ones are large, but 1 to 2 μB too high where those are about 2 μB or less. Plain r²SCAN also gives moments, small or large, to many metals that have no magnetic order."], "caution": "Some of these results are doubtful; see the notes after them.", "structure": {"cell": {"a": 9.225, "c": 2.984}, "sites": [["Nb", "4g", 0.1764, 0.6764, 0], ["Fe", "2a", 0, 0, 0], ["Ru", "2c", 0, 0.5, 0.5], ["Ru", "8j", 0.0713, 0.2141, 0.5], ["B", "4g", 0.3752, 0.8752, 0]], "relaxed_in": "r²SCAN", "starting_structure": "a calculated one from the Alexandria database"}, "values": {"magnetic_order": "antiferromagnetic", "kind_of_order_is_decided_in_this_method": true, "net_moment_μB_per_formula_unit": 0.0, "site_moments_μB": {"Fe": [3.22, -3.22], "Ru2": [0.19, -0.19]}, "list_of_orders": [{"order": "the ground state's order (spins opposed in none of the Fe–Fe pairs at 2.98 Å and all at 6.53 Å)", "energy_meV_per_magnetic_atom": -33}, {"order": "spins opposed in none of the Fe–Fe pairs at 2.98 Å and half at 6.53 Å", "energy_meV_per_magnetic_atom": -21}, {"order": "spins opposed in all of the Fe–Fe pairs at 2.98 Å and all at 6.53 Å", "energy_meV_per_magnetic_atom": -10.3}, {"order": "parallel spins", "energy_meV_per_magnetic_atom": 0}]}, "ground_state": {"method": "r²SCAN", "program": "dft", "energy_above_hull_meV_per_atom": 0}, "notes_on_the_results": {"notes": ["By their coarse meshes of k-points, the list's energies can be several meV off.", "Spins are parallel out to 5.97 Å, and opposed in all of the Fe–Fe pairs at 6.52 Å and in all at 7.17 Å. The spins form alternating (100) layers, 4.6 Å apart.", "This is the lowest state found from nine collinear starts. The list's distances and energies, per Fe, are from rougher runs with fewer k-points, on the structure relaxed from parallel spins. With the two compared states relaxed and with the full k-points, this state lies 36 meV per Fe below parallel spins. The list leaves out further states, from +1.7 up."]}}